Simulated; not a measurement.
{"title": "H₂O(g) + H* → OH* + H₂(g), at a surface In atom on InN(10-10)", "sort": "exchange with a surface group", "process": "epitaxy on InN from the vapour, or its doping, pretreatment or contamination", "equation": "H₂O(g) + H* → OH* + H₂(g)", "surface": "InN(10-10): the unreconstructed m-plane. It is clean but for the reacting site. The site is two bonded surface atoms (In and N), which each bear H. The step takes place at the first of those two atoms. In the equation, * marks a group on the surface.", "molecules": ["water"], "series": [{"series": "exchange with a surface group, as the crystal changes (reaction: H₂O(g) + H* → OH* + H₂(g); face: (10-10); cover of the other sites: none; other atom's group: H)", "what_changes": "the crystal", "here": "InN, at a surface In atom"}, {"series": "exchange with a surface group, as the reaction changes (crystal: InN; face: (10-10); cover of the other sites: none; other atom's group: H; at a surface In atom)", "what_changes": "the reaction", "here": "H₂O(g) + H* → OH* + H₂(g)"}, {"series": "exchange with a surface group, as the face changes (reaction: H₂O(g) + H* → OH* + H₂(g); crystal: InN; cover of the other sites: none; other atom's group: H; at a surface In atom)", "what_changes": "the face", "here": "(10-10)"}], "method": {"slab": "The slab has 6 atomic layers, and was built at the bulk's r²SCAN+rVV10 lattice constants. Its lowest two layers are held, as is the underside's ending of H. The top's reconstruction and cover were chosen, and weren't tested against others. For this record DFT relaxed all but the 48 held atoms of the slab's 114 (In₄₈N₄₈H₁₈), in a periodic cell of 14.15 by 11.41 Å at 90° (1.61 nm²) that is 25 Å high.", "dft": "Plane-wave PAW DFT in our DFT code, with a cutoff of 540 eV (around which the plane waves fade out), a 2×2 mesh of k-points shifted from Γ by 0.5 and 0.5 of a step, Gaussian smearing of 0.02 eV and a dipole correction. Each gas is one molecule in a box, at the same cutoff. Structures were converged on r²SCAN+rVV10's own forces, to 0.03 eV/Å unless a doubt says otherwise, by our optimiser, in which a learned potential only chooses the next point. Each energy is then a single point with a search for lower electronic states, magnetic ones included. The values in HSE06-D3(BJ), rev-vdW-DF2 and RPBE are such single points on r²SCAN+rVV10's structures, and not those methods' own minima or saddles. RPBE has no dispersion term, so can put a state that dispersion binds, as it does a large adsorbed molecule, far too high.", "search": "Paths were searched with the potential PET-MAD (PET-MAD-S 1.6, learned from r²SCAN without spin), with D3(BJ) added. From 1 choice of reacting atoms it relaxed 112 poses with the bonds half made, tried to climb from 17 of them to saddles, and drove the bonds from 10 other starts, and found 15 paths, repeats included. One of the lowest paths was then tried in DFT. Each saddle has a negative curvature in DFT, and was followed down on both sides. A lower path, or another reaction altogether, may exist. Any barrier between the gas and the path's start wasn't searched for in DFT.", "zero_point_terms": "They are harmonic, from the vibrations of 9 atoms at and around the reacting bonds, with all the others held. Each is for r²SCAN+rVV10's own states, and needn't suit a method whose value is between others.", "warnings": "The optimiser's points go through the program's interface for dynamics, which can warn of a trajectory's energy whenever the search jumps to an unrelated structure. A real change of electronic state at a given structure shows against its single point, and is then listed as a doubt."}, "known_errors": ["This sort of step hasn't been checked against measurements. Where 17 of our saddles' energies from the gas were set against experiments, mostly for small molecules on silicon and metals, r²SCAN+rVV10 was off by 0.38 eV on average (70% of their mean size), and too low in 16. On the same structures the error was 0.30 eV (55%) in rev-vdW-DF2, 0.28 eV (51%) in RPBE.", "In 94 random steps of this kind, a second search with two to four times the tries found a path more than 0.1 eV lower, or one with no barrier, in 6, where barriers averaged 1.0 eV. Six slower ones hadn't ended, and neither search can find a mechanism that wasn't among its routes.", "On our structures, mostly of non-metals, VASP's single points repeated 133 of r²SCAN+rVV10's barriers to 0.008 eV on average (1% of their mean size), and 159 reaction energies to 0.012 eV (1%). A finer k-mesh moved such values by under 0.01 eV on average (under 1%), and by 0.17 eV at most.", "Energies are electronic ones, extrapolated to no smearing, with no zero-point, thermal or entropy terms and no spin–orbit coupling. They hold for this slab and coverage, and the slab's size wasn't varied for this case."], "reacting_bonds": {"site_and_mechanism": "the molecule's H atom bonds to the surface group's H atom, and the rest of the molecule stays on the surface", "bonds_to_form": ["H116–H113"], "bonds_to_break": ["O115–H116", "In2–H113"], "pairs_that_the_search_drew_together": ["O115–In2"]}, "outcome": "One saddle was found on the path.", "values": [{"quantity": "barrier", "definition": "The energy of the saddle less that of the path's start.", "eV": {"r²SCAN+rVV10": 0.86, "HSE06-D3(BJ)": 0.98, "rev-vdW-DF2": 0.8, "RPBE": 0.81}, "agreement": "The slab's 3 methods with dispersion span 0.18 eV, or 21% of r²SCAN+rVV10's value.", "zero_point_term_to_add_eV": {"r²SCAN+rVV10": -0.11}}, {"quantity": "saddle's energy from the gas", "definition": "The energy of the saddle less that of the reactants apart. It's negative where the saddle lies below the gas's level.", "eV": {"r²SCAN+rVV10": -0.06, "HSE06-D3(BJ)": 0.11, "rev-vdW-DF2": 0.05, "RPBE": 0.4}, "agreement": "The slab's 3 methods with dispersion disagree on the sign, and span 0.17 eV. RPBE, without dispersion, has the opposite sign to r²SCAN+rVV10.", "zero_point_term_to_add_eV": {"r²SCAN+rVV10": -0.01}}, {"quantity": "reverse barrier", "definition": "The energy of the saddle less that of the path's end.", "eV": {"r²SCAN+rVV10": 0.44, "HSE06-D3(BJ)": 0.36, "rev-vdW-DF2": 0.45, "RPBE": 0.48}, "agreement": "The slab's 3 methods with dispersion span 0.09 eV, or 20% of r²SCAN+rVV10's value.", "zero_point_term_to_add_eV": {"r²SCAN+rVV10": 0.04}}, {"quantity": "adsorption energy", "definition": "The energy of the path's start less that of the reactants apart. It's negative where the gas binds, before it reacts. Only places near the reacting sites were searched.", "eV": {"r²SCAN+rVV10": -0.92, "HSE06-D3(BJ)": -0.87, "rev-vdW-DF2": -0.75, "RPBE": -0.42}, "agreement": "The slab's 3 methods with dispersion agree on the sign, and span 0.17 eV, or 18% of r²SCAN+rVV10's value. RPBE, without dispersion, has the same sign as r²SCAN+rVV10.", "zero_point_term_to_add_eV": {"r²SCAN+rVV10": 0.1}}, {"quantity": "reaction energy", "definition": "The energy of the products apart less that of the reactants apart. It's negative where the step releases energy. The surface after was relaxed from this path's end, and may not be in its lowest form.", "eV": {"r²SCAN+rVV10": -0.4, "HSE06-D3(BJ)": -0.14, "rev-vdW-DF2": -0.34, "RPBE": -0.12}, "agreement": "The slab's 3 methods with dispersion agree on the sign, and span 0.26 eV, or 65% of r²SCAN+rVV10's value. RPBE, without dispersion, has the same sign as r²SCAN+rVV10.", "zero_point_term_to_add_eV": {"r²SCAN+rVV10": -0.11}}, {"quantity": "reaction energy before anything leaves", "definition": "The energy of the path's end less that of the reactants apart.", "eV": {"r²SCAN+rVV10": -0.49, "HSE06-D3(BJ)": -0.25, "rev-vdW-DF2": -0.4, "RPBE": -0.09}, "agreement": "The slab's 3 methods with dispersion agree on the sign, and span 0.24 eV, or 49% of r²SCAN+rVV10's value. RPBE, without dispersion, has the same sign as r²SCAN+rVV10.", "zero_point_term_to_add_eV": {"r²SCAN+rVV10": -0.05}}, {"quantity": "desorption energy of what leaves", "definition": "The energy of the products apart less that of the path's end. It includes the surface's relaxation afterwards, and no barrier to it was searched for.", "eV": {"r²SCAN+rVV10": 0.1, "HSE06-D3(BJ)": 0.11, "rev-vdW-DF2": 0.07, "RPBE": -0.03}, "agreement": "The slab's 3 methods with dispersion agree on the sign, and span 0.04 eV.", "zero_point_term_to_add_eV": {"r²SCAN+rVV10": -0.06}}], "rate_constants": {"about": "log₁₀ of rates in s⁻¹ over one saddle at one site, by harmonic transition-state theory. Each takes its method's energies, and r²SCAN+rVV10's quantum vibrations of the atoms that the zero-point terms cover, with those under 50 cm⁻¹ raised to that. The spread is that of the methods with dispersion. It isn't the whole error, since tunnelling, other paths, anharmonic motion and the other atoms' entropy are left out. None is given where a barrier is too low for the theory, or from a molecule that the method binds by under 3kT. They haven't been checked against measurements, and aren't rates of growth or etching.", "tables": [{"of": "From the gas over the saddle. It's for a free site and an ideal gas at 1 Torr, and holds while adsorbed molecules mostly desorb again. None is given where they would mostly fill the site.", "rates": [{"celsius": 400, "log10_per_second": {"r²SCAN+rVV10": 3.3, "HSE06-D3(BJ)": 2.1, "rev-vdW-DF2": 2.5, "RPBE": -0.1}, "spread_in_decades": 1.2}, {"celsius": 550, "log10_per_second": {"r²SCAN+rVV10": 3.3, "HSE06-D3(BJ)": 2.3, "rev-vdW-DF2": 2.6, "RPBE": 0.6}, "spread_in_decades": 1.0}, {"celsius": 700, "log10_per_second": {"r²SCAN+rVV10": 3.4, "HSE06-D3(BJ)": 2.5, "rev-vdW-DF2": 2.8, "RPBE": 1.0}, "spread_in_decades": 0.9}]}, {"of": "From the path's start over the saddle. The molecule can desorb instead, so this doesn't rank gases by how readily they react.", "rates": [{"celsius": 400, "log10_per_second": {"r²SCAN+rVV10": 7.1, "HSE06-D3(BJ)": 6.3, "rev-vdW-DF2": 7.6, "RPBE": 7.5}, "spread_in_decades": 1.3}, {"celsius": 550, "log10_per_second": {"r²SCAN+rVV10": 8.2, "HSE06-D3(BJ)": 7.5, "rev-vdW-DF2": 8.6, "RPBE": 8.5}, "spread_in_decades": 1.1}, {"celsius": 700, "log10_per_second": {"r²SCAN+rVV10": 9.0, "HSE06-D3(BJ)": 8.4, "rev-vdW-DF2": 9.3, "RPBE": 9.3}, "spread_in_decades": 0.9}]}]}, "states": {"about": "All of these are r²SCAN+rVV10's, unless a key names another method. An atom's number is its place in the cell, and a bonded neighbour is any atom within about 1.3 times the sum of the covalent radii, which at a saddle can be a mere contact. Energies count from the surface before the step, with any arriving gas far away. An imaginary wavenumber is from DFT's curvature along a direction that the optimiser's model gave, so its size is a lower limit. Stiff vibrations are the harmonic ones above 1300 cm⁻¹, of the atoms around the reacting bonds alone. A slab's gap and edges are those of the whole thin slab at its k-points, surface states and underside included, so they aren't the material's own. Those points omit Γ, so they can overstate even the slab's gap, and serve only to compare states. Where a molecule has no bound empty level, its LUMO is a state of its box. The dipole is the whole cell's, and is positive where its positive end is on top.", "in_order": [{"state": "the surface before the step", "is": "a minimum", "lengths_Å": {"In2–H113": 1.73}, "stiff_vibrations_per_cm": [1780, 3432], "bonded_neighbours_Å": {"In2": "H113 1.73, N23 2.18, N22 2.18, N6 2.20", "H113": "In2 1.73"}, "bader_charges_e": {"In2": 1.43, "H113": -0.35}, "gap_eV": {"r²SCAN+rVV10": 1.22, "HSE06-D3(BJ)": 1.85}, "band_edges_from_the_vacuum_eV": {"r²SCAN+rVV10": {"highest_filled": -5.43, "lowest_empty": -4.21}, "HSE06-D3(BJ)": {"highest_filled": -5.78, "lowest_empty": -3.93}}, "dipole_e_Å": 0.49}, {"state": "the arriving gas", "is": "a molecule of H₂O", "lengths_Å": {"O115–H116": 0.96}, "stiff_vibrations_per_cm": [1642, 3812, 3915], "bonded_neighbours_Å": {"O115": "H116 0.96, H117 0.96", "H116": "O115 0.96"}, "bader_charges_e": {"O115": -1.14, "H116": 0.57}, "homo_lumo_gap_eV": {"r²SCAN+rVV10": 7.22, "HSE06-D3(BJ)": 7.97}}, {"state": "the path's start", "is": "a minimum", "energy_eV": -0.92, "lengths_Å": {"H116–H113": 2.01, "O115–H116": 0.97, "In2–H113": 1.75, "O115–In2": 3.64}, "stiff_vibrations_per_cm": [1619, 1674, 3433, 3560, 3641], "bonded_neighbours_Å": {"In2": "H113 1.75, N22 2.16, N23 2.16, N6 2.19", "H113": "In2 1.75", "O115": "H116 0.97, H117 0.98, In3 2.31", "H116": "O115 0.97"}, "bader_charges_e": {"In2": 1.45, "H113": -0.4, "O115": -1.19, "H116": 0.6, "sum over the atoms from the gas": 0.02}, "gap_eV": {"r²SCAN+rVV10": 1.24, "HSE06-D3(BJ)": 1.87}, "dipole_e_Å": 0.69, "other_bonds_since_the_reactants": "In3–O115 formed"}, {"state": "the saddle", "is": "a saddle", "energy_eV": -0.06, "lengths_Å": {"H116–H113": 0.79, "O115–H116": 1.82, "In2–H113": 2.2, "O115–In2": 3.18}, "angles_deg": {"O115–H116–H113": 174, "In2–H113–H116": 86}, "imaginary_wavenumber_per_cm": 155, "stiff_vibrations_per_cm": [3445, 3555, 3823], "bonded_neighbours_Å": {"In2": "N23 2.08, N22 2.11, N6 2.13, H113 2.20", "H113": "H116 0.79, In2 2.20", "O115": "H117 0.96, In3 2.08", "H116": "H113 0.79"}, "bader_charges_e": {"In2": 1.57, "H113": -0.16, "O115": -1.22, "H116": 0.18}, "gap_eV": {"r²SCAN+rVV10": 1.08, "HSE06-D3(BJ)": 1.71}, "dipole_e_Å": 0.67, "other_bonds_since_the_reactants": "In3–O115 formed"}, {"state": "the path's end", "is": "a minimum", "energy_eV": -0.49, "lengths_Å": {"H116–H113": 0.75, "O115–H116": 3.27, "In2–H113": 3.09, "O115–In2": 2.17}, "stiff_vibrations_per_cm": [3437, 3813, 4347], "bonded_neighbours_Å": {"In2": "N23 2.12, N22 2.15, N6 2.16, O115 2.17", "H113": "H116 0.75", "O115": "H117 0.96, In2 2.17, In3 2.27", "H116": "H113 0.75"}, "bader_charges_e": {"In2": 1.65, "H113": -0.03, "O115": -1.23, "H116": 0.02}, "gap_eV": {"r²SCAN+rVV10": 1.17, "HSE06-D3(BJ)": 1.79}, "dipole_e_Å": 0.78, "other_bonds_since_the_reactants": "In3–O115 formed"}, {"state": "the surface after the step", "is": "a minimum", "lengths_Å": {"O115–In2": 2.17}, "stiff_vibrations_per_cm": [3434, 3810], "bonded_neighbours_Å": {"In2": "N23 2.12, N22 2.15, N6 2.16, O115 2.17", "O115": "H117 0.96, In2 2.17, In3 2.28"}, "bader_charges_e": {"In2": 1.64, "O115": -1.23}, "gap_eV": {"r²SCAN+rVV10": 1.16, "HSE06-D3(BJ)": 1.78}, "band_edges_from_the_vacuum_eV": {"r²SCAN+rVV10": {"highest_filled": -5.13, "lowest_empty": -3.98}, "HSE06-D3(BJ)": {"highest_filled": -5.48, "lowest_empty": -3.69}}, "dipole_e_Å": 0.75, "other_bonds_since_the_reactants": "In3–O115 formed"}, {"state": "the leaving gas", "is": "a molecule of H₂", "lengths_Å": {"H116–H113": 0.74}, "stiff_vibrations_per_cm": [4430], "bonded_neighbours_Å": {"H113": "H116 0.74", "H116": "H113 0.74"}, "bader_charges_e": {"H113": 0.0, "H116": 0.0}, "homo_lumo_gap_eV": {"r²SCAN+rVV10": 10.91, "HSE06-D3(BJ)": 11.49}}]}, "structures": {"about": "Positions in Å of the reacting groups and the atoms that hold them, with the vacuum along +z. The slab is periodic in its plane, so two bonded atoms may be printed a cell apart. The minima and saddles are r²SCAN+rVV10's.", "the path's start": "In2 5.32 2.77 14.93; In3 8.83 2.93 14.60; N6 5.31 4.96 14.74; N22 3.58 2.16 13.81; N23 7.04 2.15 13.77; H113 5.53 2.41 16.63; O115 8.41 2.85 16.87; H116 7.49 2.58 17.04; H117 8.41 3.83 16.90", "the saddle": "In2 5.37 2.80 14.64; In3 8.79 2.95 14.85; N6 5.32 4.93 14.77; N22 3.54 2.14 13.80; N23 7.11 2.14 13.71; H113 5.24 2.06 16.71; O115 7.83 2.38 16.60; H116 6.03 2.15 16.73; H117 8.16 2.85 17.38", "the path's end": "In2 5.46 2.79 14.76; In3 8.69 2.94 14.77; N6 5.31 4.94 14.75; N22 3.60 2.16 13.86; N23 7.09 2.11 13.60; H113 3.89 2.22 17.36; O115 7.02 2.58 16.26; H116 4.03 1.53 17.11; H117 7.00 3.07 17.09"}, "run_times": ["relaxations with the learned potential PET-MAD and D3(BJ) (114 atoms): 34 s on 8 vCPUs (AMD EPYC).", "search for the step's paths with the learned potential PET-MAD and D3(BJ) (117 atoms): 2,621 s on 16 vCPUs (AMD EPYC).", "r²SCAN+rVV10 relaxation in our DFT code, with the learned potential PET-MAD choosing the steps, 4 runs (114 to 117 atoms): 65 to 96 s each on 16 vCPUs (AMD EPYC).", "r²SCAN+rVV10 single point in our DFT code, with a search for lower electronic states, 7 runs (114 to 117 atoms): 148 to 417 s each on 16 vCPUs (AMD EPYC, Intel Xeon).", "r²SCAN+rVV10 relaxation of a molecule in our DFT code, with the learned potential PET-MAD choosing the steps, 2 runs (2 to 3 atoms): 17 to 26 s each on 8 vCPUs (AMD EPYC, Intel Xeon).", "r²SCAN+rVV10 single point of a molecule in our DFT code, with a search for lower electronic states, 2 runs (2 to 3 atoms): 13 to 91 s each on 8 vCPUs (AMD EPYC, Intel Xeon).", "r²SCAN+rVV10 search for saddles and their ends in our DFT code, with the learned potential PET-MAD choosing the steps (117 atoms): 887 s on 16 vCPUs (Intel Xeon).", "rev-vdW-DF2 single point of a molecule in our DFT code, with a search for lower electronic states, 2 runs (2 to 3 atoms): 9 to 176 s each on 8 vCPUs (AMD EPYC, Intel Xeon).", "RPBE single point of a molecule in our DFT code, with a search for lower electronic states, 2 runs (2 to 3 atoms): 5 to 157 s each on 8 vCPUs (AMD EPYC, Intel Xeon).", "HSE06-D3(BJ) single point of a molecule in our DFT code, with a search for lower electronic states, 2 runs (2 to 3 atoms): 10 to 172 s each on 8 vCPUs (AMD EPYC, Intel Xeon).", "rev-vdW-DF2 single point in our DFT code, with a search for lower electronic states (114 atoms): 471 s on 16 vCPUs (Intel Xeon).", "RPBE single point in our DFT code, with a search for lower electronic states (114 atoms): 140 s on 16 vCPUs (Intel Xeon).", "HSE06-D3(BJ) single point in our DFT code, with a search for lower electronic states (114 atoms): 31 s on one H100.", "rev-vdW-DF2 single points on 4 structures in our DFT code, with a search for lower electronic states (117 atoms): 638 s on 16 vCPUs (AMD EPYC).", "RPBE single points on 4 structures in our DFT code, with a search for lower electronic states (117 atoms): 414 s on 16 vCPUs (AMD EPYC).", "HSE06-D3(BJ) single points on 4 structures in our DFT code, with a search for lower electronic states (117 atoms): 125 s on one H100.", "r²SCAN+rVV10 force constants by finite differences in our DFT code, 5 runs (114 to 117 atoms): 1,066 to 3,500 s each on 16 vCPUs (AMD EPYC, Intel Xeon).", "r²SCAN+rVV10 force constants by finite differences in our DFT code, 2 runs (2 to 3 atoms): 33 to 201 s each on 8 vCPUs (AMD EPYC, Intel Xeon)."]}